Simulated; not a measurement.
{"formula": "Tl3(CO3)F", "space_group": "P6_3/m", "property": "spin–orbit splittings at the band edges", "method": {"name": "r²SCAN with spin–orbit coupling", "program": "dft", "known_error": "In our tests on 11 semiconductors with no atom heavier than tellurium, r²SCAN's split-off energies were typically 5% under the measured ones (in Carrier and Wei, arXiv:cond-mat/0403409), while its gaps are usually too narrow, and its spin splittings have had only one test against measurement (Sakano et al., arXiv:1205.3005)."}, "notes": ["The bands, and so the gap, were made self-consistent with spin–orbit coupling, with no atom moved.", "The crystal has an inversion, which with time reversal keeps every level twofold, so no band's spins are split.", "Coordinates of k are in the reciprocal axes of the conventional cell.", "The remaining notes are on the crystal's structure and ground state.", "The gap in r²SCAN is typically 20 to 30% too narrow, by our tests.", "With spin–orbit coupling a gap in r²SCAN is usually too narrow, so it needn't be nearer the real one than the gap without."], "structure": {"cell": {"a": 7.516, "c": 6.011}, "sites": [["Tl", "6h", 0.3367, 0.0848, 0.25], ["C", "2c", "1/3", "2/3", 0.25], ["O", "6h", 0.1732, 0.6879, 0.25], ["F", "2b", 0, 0, 0]], "relaxed_in": "r²SCAN", "starting_structure": "a calculated one from the Materials Project"}, "values": {"r²SCAN_gap_without_the_coupling_eV": 2.94, "r²SCAN_gap_with_the_coupling_eV": 2.8, "valence_top_at": "near k = (0.5, 0, 0.4)", "conduction_bottom_at": "near k = (0, 0, 0.08)", "valence_spin_splitting_meV": 0, "valence_spin_splitting_coefficient_α_eV_Å": 0, "conduction_spin_splitting_meV": 0, "conduction_spin_splitting_coefficient_α_eV_Å": 0}, "ground_state": {"method": "r²SCAN", "program": "dft", "energy_above_hull_meV_per_atom": 6, "magnetic_order": "none"}, "notes_on_the_results": {"notes": ["Without the coupling, neither edge is a threefold level that lies clear of the other bands, so no split-off energy is given.", "The remaining notes are on the crystal's structure and ground state.", "The crystal's relaxation began in space group P2_1/m with 16 atoms in the primitive cell, and ended within 0.03 Å of the higher symmetry of space group P6_3/m."]}, "run_times": {"this_property": ["r²SCAN+SOC single point with band energies (16 atoms, 36 k-points, with a search for the band edges over many further k-points): 17 s on 16 vCPUs (AMD EPYC)."]}}